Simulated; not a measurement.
{"formula": "C13H13NO2", "space_group": "P2_1", "property": "band gap", "method": {"name": "HSE06, without phonons or spin–orbit coupling, but for the values that name the coupling", "program": "dft", "known_error": ""}, "notes": ["HSE06's band edges were sought on its k-mesh, at points where the ground state's bands lie at or near their edges, and where its own levels pointed to a narrower gap. So a place that symmetry doesn't fix is usually taken from those bands, and is only rough.", "Coordinates of k are in the reciprocal axes of the conventional cell."], "structure": {"cell": {"a": 7.421, "b": 5.331, "c": 13.359, "beta": 94.79}, "sites": [["C", "2a", 0.009, 0, 0.106], ["C", "2a", 0.0164, 0.2946, 0.833], ["C", "2a", 0.1236, 0.6268, 0.1912], ["C", "2a", 0.1277, 0.4481, 0.6385], ["C", "2a", 0.154, 0.4523, 0.537], ["C", "2a", 0.1768, 0.0389, 0.0697], ["C", "2a", 0.2023, 0.2542, 0.6985], ["C", "2a", 0.2532, 0.2627, 0.4948], ["C", "2a", 0.2908, 0.6659, 0.1547], ["C", "2a", 0.3021, 0.0669, 0.6571], ["C", "2a", 0.3208, 0.8747, 0.0946], ["C", "2a", 0.3286, 0.0701, 0.5551], ["C", "2a", 0.3537, 0.0774, 0.3479], ["H", "2a", 0.0498, 0.595, 0.6708], ["H", "2a", 0.1008, 0.6308, 0.9128], ["H", "2a", 0.1019, 0.4676, 0.2392], ["H", "2a", 0.0968, 0.6008, 0.4889], ["H", "2a", 0.1977, 0.2023, 0.0239], ["H", "2a", 0.2859, 0.8997, 0.361], ["H", "2a", 0.3573, 0.9161, 0.7047], ["H", "2a", 0.3413, 0.1175, 0.2678], ["H", "2a", 0.4006, 0.5352, 0.1734], ["H", "2a", 0.4051, 0.9211, 0.5238], ["H", "2a", 0.4046, 0.3561, 0.8953], ["H", "2a", 0.4964, 0.0624, 0.3754], ["H", "2a", 0.5058, 0.0901, 0.0306], ["O", "2a", 0.1876, 0.2486, 0.8013], ["O", "2a", 0.2676, 0.2806, 0.3942], ["N", "2a", 0.4888, 0.9137, 0.0578]], "relaxed_in": "r²SCAN+rVV10", "starting_structure": "a measured one from the Crystallography Open Database"}, "values": {"band_gap_eV": 3.71, "gap_type": "indirect", "valence_top_at": "Γ", "conduction_bottom_at": "zone-boundary point k = (0.5, 0, 0)", "least_direct_gap_eV": 3.81, "least_direct_gap_at": "near k = (0.14, 0, −0.12)", "band_gap_with_spin_orbit_eV": 3.71}, "ground_state": {"method": "r²SCAN+rVV10", "program": "dft", "energy_above_hull_meV_per_atom": 205, "band_gap_eV": 2.9, "magnetic_order": "none"}, "notes_on_the_results": {"notes": ["Spin–orbit coupling doesn't change the gap in r²SCAN on this structure, and so is taken not to change HSE06's."]}, "run_times": {"this_property": ["HSE06 single point with band energies (58 atoms, 18 k-points, bands at 7 k-points): 51 s on 16 vCPUs (AMD EPYC).", "r²SCAN single point, 2 runs (58 atoms): 8 s (18 k-points) and 22 s (80 k-points) on 16 vCPUs (AMD EPYC).", "r²SCAN single point with band energies, 3 runs (58 atoms, 18 k-points): from 13 s (bands at 10 k-points) to 29 s (bands at 56 k-points) on 16 vCPUs (AMD EPYC), summing to 60 s.", "r²SCAN+SOC single point with band energies (58 atoms, 18 k-points, with a search for the band edges over many further k-points): 2.1 min on 16 vCPUs (AMD EPYC).", "Together these used 71 vCPU-minutes.", "Of these, the runs added for a study of the band edges with spin–orbit coupling (methods run: r²SCAN, r²SCAN+SOC) used 58 vCPU-minutes.", "A calculation may also rest on runs that weren't added for it."]}}